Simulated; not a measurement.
{"formula": "LaMoN3", "space_group": "R3c", "property": "dielectric response", "method": {"name": "r²SCAN perturbation theory, at 0 K", "program": "dft", "known_error": "In our tests against measurements, in r²SCAN, electronic permittivities over 5, in transition metals' compounds, were typically 16% too high (12 crystals), and static ones over 40 were from 6 to 130% too high, the largest worst (8, mostly measured at room temperature)."}, "notes": ["In our tests on crystals that have gaps under 1.5 eV and no Pb or Bi, the electronic permittivity was up to 40% off.", "The indices and the reflectance, at normal incidence, hold well below the gap and above the vibrations, and the polarisability is by Clausius and Mossotti's relation. A single permittivity is a mean over directions, and the single index and the reflectance follow from the mean electronic permittivity. The principal indices are listed lowest first, and the birefringence is their spread.", "Tensors have x along a and y in the plane of a and b, and a Born tensor is that of the atom at its site's listed position, with a row for each direction of the field.", "The listed frequencies are harmonic, at Γ and transverse, with each degenerate set given once. Stability away from Γ wasn't calculated.", "The static permittivity is for a cell that keeps its shape, so it leaves out any part from a piezoelectric strain.", "The remaining notes are on the crystal's structure and ground state.", "The gap in r²SCAN is typically 20 to 30% too narrow, by our tests."], "caution": "Some of these results are doubtful; see the notes after them.", "values": {"static_permittivity": 66.9, "electronic_permittivity": 11.8, "ionic_permittivity": 55.1, "refractive_index": 3.43, "principal_refractive_indices": [3.023, 3.623, 3.623], "birefringence": 0.6, "reflectance_below_the_gap": 0.301, "electronic_polarisability_Å3_per_formula_unit": 12.3, "static_permittivity_tensor": [[88.0, 0, 0], [0, 88.0, 0], [0, 0, 24.8]], "electronic_permittivity_tensor": [[13.1, 0, 0], [0, 13.1, 0], [0, 0, 9.14]], "born_charges_e": [{"site": "La", "mean": 4.54, "tensor": [[4.8, -0.65, 0], [0.65, 4.8, 0], [0, 0, 4.0]]}, {"site": "Mo", "mean": 7.81, "tensor": [[9.49, 0.77, 0], [-0.77, 9.49, 0], [0, 0, 4.45]]}, {"site": "N", "mean": -4.12, "tensor": [[-2.81, -0.42, -0.16], [-0.77, -6.71, -1.53], [-0.31, -1.14, -2.82]]}], "infrared_active_frequencies_cm-1": [93, 129, 147, 152, 210, 237, 290, 362, 389, 475, 621, 719, 771], "permittivity_that_each_adds": [13.5, 0.38, 2.76, 10.9, 0.08, 0.01, 19.3, 2.54, 2.13, 0.05, 2.96, 0.13, 0.33], "other_optical_frequencies_cm-1": [131, 296, 329, 485, 942], "highest_polar_longitudinal_frequency_cm-1": 824}, "structure": {"cell": {"a": 5.694, "c": 14.031}, "sites": [["La", "6a", 0, 0, 0], ["Mo", "6a", 0, 0, 0.247], ["N", "18b", 0.1147, 0.335, 0.3561]], "relaxed_in": "r²SCAN", "starting_structure": "a calculated one from the Materials Project"}, "ground_state": {"method": "r²SCAN", "program": "dft", "energy_above_hull_meV_per_atom": 0, "magnetic_order": "none"}, "notes_on_the_results": {"notes": ["The k-mesh may be coarse for the vibrations. It wasn't refined further, since a small error in their forces would change the static permittivity by under 4%.", "Of the 55.1 that the ions add to the mean permittivity, 19.3 comes from the vibration at 290 cm⁻¹ (kinetic energy 71% N and 27% Mo), 13.5 from that at 93 cm⁻¹ (86% N and 12% La) and 10.9 from that at 152 cm⁻¹ (46% La, 29% Mo and 26% N). The polar vibrations' mean frequency, weighted by what each adds and taken over inverse squares, is 149 cm⁻¹.", "The lowest optical vibration's kinetic energy is 86% N and 12% La, and the highest one's 98% N."]}, "run_times": {"this_property": ["r²SCAN DFPT Γ-point phonons, permittivity and Born charges with their ground state (10 atoms, 5×5×5 k-mesh, further k-points of its own for the field's response): 26 s on 16 vCPUs (AMD EPYC)."]}}